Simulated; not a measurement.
{"fragment": "cyclo[CH2CH2CH2CH2CH2CH2CH2CH2]", "formula": "C8H16", "face": "Rh(100)", "about": "Part of a network of reactions for the thermal atomic layer deposition of Rh on itself. The slab was cut from the crystal at rev-vdW-DF2's lattice (a = 3.811 Å), and is 7.6 Å thick, with its lowest 60% of atoms held. In rev-vdW-DF2 its surface energy is 14% above that of the lowest face that was tried, (111). In rev-vdW-DF2's tests of this slab with Cl, CO and an adatom, a finer k-mesh than the energies' moved an energy of adsorption by up to 0.01 eV (0.6%), a wider cell (where the site was the same) by 0.007 eV (0.4%), and more held layers by 0.02 eV (1.1%), where the percentages are of those energies' mean size.", "method": "Plane-wave PAW DFT. rev-vdW-DF2 made the structures and vibrations, from starts that learned potentials proposed, and r²SCAN+rVV10, optB88-vdW and RPBE are single points on those structures. optB88-vdW is close kin to rev-vdW-DF2, so their agreement shows little, and RPBE has no dispersion, so it binds large fragments too weakly. A star marks what is adsorbed. Each fragment is alone in its cell on a clean face, where a film that grows is crowded and rough. Energies are electronic, with no zero-point energy unless they say so. The slab is Rh80, with its lowest 48 atoms held, in a cell of 1.16 nm² by 25 Å, with a dipole correction. Its k-mesh is 2×2 shifted for structures and 3×3 for energies, which are extrapolated from a Gaussian smearing of 0.2 eV. Each energy had a search for lower electronic states. rev-vdW-DF2's also tested for a magnet, and the other methods have spin only where it found one. Free molecules and solids were relaxed in rev-vdW-DF2 too, in cells and meshes of their own, and each method has one cutoff for them and the slab. Atoms count as bonded within 1.22 times the sum of their covalent radii plus 0.1 Å, and hollows of different stacking aren't told apart. Wavenumbers are with the slab held still, so by the reduced mass the stretch of a bond to one of its atoms is too low, by up to about half where that atom is much the lighter.", "search": "The learned potential PET-MAD relaxed 112 starts, which were made by docking it at random sites. It then tried 96 changes to the lowest. Another learned potential relaxed 144 more starts. DFT relaxed 5 of the proposed structures.", "known_errors": ["Against 9 binding energies of H, O and small molecules on Ru, Rh and Ir, derived from measurements, the mean absolute error was 0.33 eV (29% of the mean size) in rev-vdW-DF2, 0.49 (43%) in r²SCAN+rVV10, 0.33 (29%) in optB88-vdW and 0.29 (25%) in RPBE. In rev-vdW-DF2, all of them were too strong. RPBE's error is mostly that of NH₃ and two alkanes, which it binds too weakly or not at all. In rev-vdW-DF2, 7 differences between them of over 0.2 eV (0.61 on average) were 25% off, and 100% had the right sign. So rev-vdW-DF2 missed our pass mark (0.2 eV and 25%, with differences under 50% off and 85% right in sign). Trends between faces are barely tested. No measured case had a halogen, a precursor or a large ligand, or was on Mo or a compound.", "A random 75 early fragments were searched again, about three times as hard and from another seed. In rev-vdW-DF2 that found a state over 0.1 eV lower (3% of a mean formation energy) in 6 of them, by at most 0.8 eV. The larger ones among them had had about 50 to 65 starts on PET-MAD, where later ones have 112."], "adsorption_energy_eV": {"reaction": "cyclo[CH2CH2CH2CH2CH2CH2CH2CH2](g) → cyclo[CH2CH2CH2CH2CH2CH2CH2CH2]*", "rev-vdW-DF2": -0.87, "r²SCAN+rVV10": -1.16, "optB88-vdW": -0.99, "RPBE": 0.48, "range": "1.64 eV, 187% of their mean size (0.29 eV without RPBE)", "signs": "differ, but only by RPBE's"}, "formation_energy_eV": {"reaction": "8 CH4(g) → cyclo[CH2CH2CH2CH2CH2CH2CH2CH2]* + 8 H2(g)", "rev-vdW-DF2": 4.6, "r²SCAN+rVV10": 5.03, "optB88-vdW": 4.47, "RPBE": 7.27, "range": "2.80 eV, 52% of their mean size (0.56 eV without RPBE)", "signs": "agree"}, "desorption": {"about": "Whole, by detailed balance with an ideal gas, assuming that every collision sticks with no barrier, on 15 sites a nm². It may react sooner. The adsorbate's atoms vibrate harmonically on a rigid slab, with imaginary modes and those under 50 cm⁻¹ raised to that, which understates the entropy of what is loosely bound.", "°C": [200, 300, 400], "rev-vdW-DF2_zero_point_change_on_adsorbing_eV": -0.09, "free_energy_of_adsorption_at_10_Pa_eV": {"rev-vdW-DF2": [0.3, 0.55, 0.8], "r²SCAN+rVV10": [0.01, 0.26, 0.51], "optB88-vdW": [0.18, 0.43, 0.68]}, "log10_rate_constant_per_s": {"rev-vdW-DF2": [7.1, 8.7, 9.8], "r²SCAN+rVV10": [4.0, 6.1, 7.6], "optB88-vdW": [5.8, 7.6, 8.9], "range": [3.1, 2.6, 2.2]}, "unbound_at_this_structure_or_too_weakly_bound_for_a_rate_in": ["RPBE"]}, "in_rev-vdW-DF2": {"bonded": "no bond to the slab", "bonds_to_the_slab_Å": "none, and the nearest contact is 2.10 Å", "own_bonds_Å": {"C1–C4": 1.54, "C4–C7": 1.53, "C7–C10": 1.53, "C10–C13": 1.54, "C13–C16": 1.54, "C16–C19": 1.53, "C1–C22": 1.54, "C19–C22": 1.53}, "bader_charge_e": 0.04, "bader_charges_e": {"C1": 0.01, "C4": 0.04, "C7": 0.05, "C10": 0.04, "C13": 0.01, "C16": 0.04, "C19": 0.04, "C22": 0.04}, "work_function_eV": {"clean": 5.37, "with_it": 4.54}, "largest_move_of_a_slab_atom_Å": 0.04, "wavenumbers_cm-1": "32 39 45 59 66 88 130 214 219 236 299 322 352 459 475 510 693 752 760 785 790 829 853 933 947 957 963 1033 1046 1073 1082 1101 1113 1153 1156 1183 1220 1231 1244 1261 1281 1283 1297 1329 1332 1346 1347 1353 1367 1404 1417 1419 1420 1424 1431 1444 2552 2565 2589 2889 2892 2910 2914 2919 2921 2923 2936 2943 2947 2954 2955 2959", "poses_and_their_eV_above_it_on_the_structures_mesh": [["no bond to the slab", 0.0], ["no bond to the slab", 0.02]], "structure_Å": "C1 0.00 0.00 2.92; H2 -0.42 -0.40 1.95; H3 0.76 0.76 2.65; C4 -1.13 0.73 3.67; H5 -0.65 1.43 4.38; H6 -1.68 1.35 2.95; C7 -2.11 -0.14 4.47; H8 -1.56 -0.73 5.22; H9 -2.75 0.54 5.05; C10 -3.03 -1.07 3.67; H11 -3.61 -0.48 2.94; H12 -3.76 -1.49 4.37; C13 -2.37 -2.24 2.93; H14 -1.95 -1.85 1.95; H15 -3.17 -2.96 2.66; C16 -1.24 -3.00 3.65; H17 -1.39 -2.92 4.74; H18 -1.32 -4.07 3.40; C19 0.19 -2.58 3.29; H20 0.32 -2.71 2.18; H21 0.89 -3.31 3.73; C22 0.69 -1.17 3.64; H23 1.77 -1.15 3.39; H24 0.63 -1.02 4.73"}, "run_times": ["a search for a fragment's poses with the learned potential PET-MAD (104 atoms): 1,079 s on 16 vCPUs (AMD EPYC).", "relaxations with a learned potential, and not DFT (104 atoms): 39 s on one shared H100.", "rev-vdW-DF2 relaxation of a slab, 6 runs (80 to 104 atoms): 67 to 413 s each on 16 vCPUs (AMD EPYC, Intel Xeon).", "rev-vdW-DF2 single point on a slab, with a search for lower electronic states, 3 runs (80 to 104 atoms): 36 to 509 s each on 16 vCPUs (AMD EPYC).", "r²SCAN+rVV10 single point on a slab, with a search for lower electronic states, 2 runs (80 to 104 atoms): 157 to 818 s each on 16 vCPUs (AMD EPYC, Intel Xeon).", "optB88-vdW single point on a slab, with a search for lower electronic states, 2 runs (80 to 104 atoms): 116 to 129 s each on 16 vCPUs (AMD EPYC, Intel Xeon).", "RPBE single point on a slab, with a search for lower electronic states, 2 runs (80 to 104 atoms): 113 to 153 s each on 16 vCPUs (Intel Xeon).", "rev-vdW-DF2 force constants of an adsorbate by finite differences in the DFT code, 4 runs (104 atoms): 691 to 2,338 s each on 16 vCPUs (AMD EPYC, Intel Xeon)."]}